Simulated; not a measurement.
{"formula": "ZnGa4As4S", "space_group": "R3m", "property": "large polarons", "method": {"name": "r²SCAN, by Fröhlich's model and Feynman's solution of it, from the band masses, the Born charges and the vibrations at Γ", "program": "dft", "known_error": "In our tests on six simple semiconductors and halides, the electrons' coupling lay within 20% of the value that follows from measurements in five (listed by Devreese, arXiv:cond-mat/0004497) and was half of it in CuCl (whose measured phonon we took from memory), and holes, edges of d or f bands and compounds of Pb, Bi or Po weren't tested."}, "notes": ["Spin–orbit coupling is left out. Where an edge is made of the levels of As, other than s levels, it can change that carrier's mass severalfold, and the other values change with the mass.", "Masses are in electron masses, at the polar phonons' energy from each band edge, and α is the Fröhlich coupling. The model leaves out short-range forces, which can trap a carrier whatever its α."], "caution": "Some of these results are doubtful; see the notes after them.", "structure": {"cell": {"a": 3.977, "c": 48.6}, "sites": [["Zn", "3a", 0, 0, 0], ["Ga", "3a", 0, 0, 0.1994], ["Ga", "3a", 0, 0, 0.3978], ["Ga", "3a", 0, 0, 0.6003], ["Ga", "3a", 0, 0, 0.7985], ["As", "3a", 0, 0, 0.1486], ["As", "3a", 0, 0, 0.5496], ["As", "3a", 0, 0, 0.7477], ["As", "3a", 0, 0, 0.9505], ["S", "3a", 0, 0, 0.3501]], "relaxed_in": "r²SCAN", "starting_structure": "a calculated one, made by putting other elements into a structure from the Materials Project or the Crystallography Open Database and relaxing it with the learned potential PET-OMat"}, "values": {"electron_frohlich_coupling": 0.108, "electron_polaron_binding_meV": 3.8, "electron_polaron_mass_m_e": 0.079, "hole_frohlich_coupling": 0.28, "hole_polaron_binding_meV": 10, "hole_polaron_mass_m_e": 0.55, "mean_longitudinal_polar_phonon_meV": 35}, "ground_state": {"method": "r²SCAN", "program": "dft", "energy_above_hull_meV_per_atom": 22, "magnetic_order": "none"}, "notes_on_the_results": {"notes": ["ε∞ is 10.08 and ε₀ is 12.6, and 1/ε∞ − 1/ε₀, as a mean over directions, is 0.0200. The longitudinal polar modes that screen most lie between 28 and 44 meV.", "Electrons, at Γ: the conductivity mass is 0.078, and α uses ⟨√m⟩² = 0.075. Summed over the polar modes, α is 0.11, and with a mean phonon of 35 meV the length √(ħ/2mω) is 37.9 Å. The polaron is bound by 3.8 meV, and its mass is 0.079.", "Holes, at Γ: the conductivity mass is 0.52, and α uses ⟨√m⟩² = 0.49, over 2 bands. Summed over the polar modes, α is 0.28, and with a mean phonon of 36 meV the length √(ħ/2mω) is 14.7 Å. The polaron is bound by 10.0 meV, and its mass is 0.55. With the band's anisotropy, the coupling adds to the polaron's mass, to first order, as α = 0.36 would in a round band. By direction and band, the masses run from about 0.064 to 5.2 or more, so one mass stands for them only roughly.", "Each band within 0.12 eV of an edge is calculated out to 0.4 Å⁻¹ from it, and interpolated smoothly between the calculated directions. The conductivity mass is from the carriers' mean squared speed in those bands, by Boltzmann's weights. Their kT is set to two fifths of the phonons' energy, so that a parabolic band's current would be carried at that energy.", "For the coupling and the range of masses, a band is taken as a parabola in each direction, which understates α and the polaron's mass where it flattens further out. Where it doesn't reach the phonons' energy, the parabola is fitted where it comes nearest to that, and is rough. In the coupling, a split-off band counts by its Boltzmann factor at 300 K, or is left out if it's over 0.04 eV away and flat in some direction. A polaron's mass is the conductivity mass times the factor that Feynman's whole solution gives for the ellipsoid that best fits its band.", "With so narrow a calculated gap, ε∞ and a light band's mass can be far off, and the polarons' values with them.", "The remaining notes are on the crystal's structure and ground state.", "At its size, the gap in r²SCAN is typically 20 to 40% too narrow, by our tests, and can be under half the real one."]}, "run_times": {"this_property": ["r²SCAN DFPT Γ-point phonons, permittivity and Born charges with their ground state (10 atoms, 121 k-points, 484-point k-mesh for the density and further k-points of its own for the field's response): 3.0 min on 16 vCPUs (AMD EPYC).", "r²SCAN single point with band energies, 2 runs (10 atoms, 49 k-points): 20 s (bands at 56 k-points) and 49 s (bands at 169 k-points) on 4 vCPUs.", "Together these used 53 vCPU-minutes."]}}